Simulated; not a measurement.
{"formula": "Rb5Au3O2", "space_group": "Pbam", "property": "lattice thermal conductivity", "of": {"temperature_K": 300}, "method": {"name": "the phonons' Boltzmann equation with three-phonon, four-phonon and isotope scattering, and wave-like tunnelling between branches, on forces from r²SCAN+rVV10", "program": "The DFT code, phono3py 4.13 and FourPhonon 1.3, with our own scripts for the force constants", "known_error": "In our test of r²SCAN near 300 K on 7 crystals with such strongly damped phonons, it was typically a factor of 1.4 from the measured value, and mostly too low."}, "notes": ["The conductivity is a mean over directions, for the perfect lattice as it is at 0 K, whether or not that survives to this temperature.", "The force constants were fitted to the forces in 70 randomly displaced supercells, with Born charges found by perturbation theory with r²SCAN.", "The strongest bonds set the cubic forces' share, which says little of a loosely held atom.", "The carriers' medians are weighted by the heat that each mode carries, and that of the free path needn't be the product of the other two. These medians follow whichever modes still carry the heat, so more scattering can raise them.", "Branches are counted from the lowest at each wavevector.", "The phonons' mesh has 385 wavevectors, and a listed mode's share of the heat is that of all its equivalent wavevectors together. The modes nearest Γ also stand for the longer waves that the mesh misses, so their shares, and those of the lowest frequencies, depend on the mesh. The four-phonon rates are sampled at random, so the lifetime and share of a mode that is scattered mostly that way can be far off.", "Tunnelling between branches is in the conductivity, and is left out of the shares of the heat and of the medians.", "An element's sites are numbered in the order in which the structure lists them.", "Wavevectors q are in the reciprocal axes of the conventional cell.", "The values leave out spin–orbit coupling.", "The remaining notes are on the crystal's structure and ground state.", "In our tests on compounds of Rh, Ir, Pd, Pt or Au with oxygen or a halogen, the gap in r²SCAN+rVV10 was typically 30 to 50% narrower than HSE06's, which may itself be too wide.", "With spin–orbit coupling a gap in r²SCAN+rVV10 is usually too narrow, so it needn't be nearer the real one than the gap without."], "caution": "Some of these results are doubtful; see the notes after them.", "structure": {"cell": {"a": 7.267, "b": 14.175, "c": 5.615}, "sites": [["Rb", "2a", 0, 0, 0], ["Rb", "4g", 0.1113, 0.2642, 0], ["Rb", "4h", 0.1728, 0.6037, 0.5], ["Au", "2c", 0, 0.5, 0], ["Au", "4h", 0.1538, 0.8575, 0.5], ["O", "4g", 0.1773, 0.609, 0]], "relaxed_in": "r²SCAN+rVV10", "starting_structure": "a measured one from the Crystallography Open Database"}, "values": {"conductivity_W_per_m_K": 0.47, "conductivity_by_axis_W_per_m_K": {"a": 0.43, "b": 0.46, "c": 0.52}, "isotopically_pure_conductivity_W_per_m_K": 0.47, "conductivity_in_100_nm_grains_W_per_m_K": 0.43, "conductivity_by_axis_within_one_100_nm_grain_W_per_m_K": {"a": 0.39, "b": 0.42, "c": 0.48}, "frequency_below_which_heat_is_carried_in_100_nm_grains_cm-1": {"50%": 42, "90%": 132}, "percent_of_heat_by_the_lowest_three_branches_in_100_nm_grains": 41, "lattice_thermal_diffusivity_mm2_per_s": 0.35, "isochoric_heat_capacity_MJ_per_m3_K": 1.36, "heat_carriers": {"median_free_path_nm": 4.5, "median_speed_km_per_s": 1.1, "median_lifetime_ps": 4.6, "percent_of_heat_capacity_that_carries_half_the_heat": 1.9}, "frequency_below_which_heat_is_carried_cm-1": {"50%": 27, "90%": 127}, "percent_of_heat_by_frequency_cm-1": {"0 to 25": 48, "25 to 50": 18, "50 to 75": 12, "75 to 100": 6, "100 to 125": 5, "125 to 150": 2, "150 to 175": 0, "175 to 200": 0, "200 to 225": 1, "225 to 250": 3, "over 250": 4}, "percent_of_heat_by_branch": {"1": 18, "2": 15, "3": 14, "4": 2, "5": 2, "6": 1, "7 to 60": 48}, "modes_that_carry_the_most_heat": [{"branch": 3, "at": "q = (0, 0, 1/11)", "equivalent_wavevectors": 2, "frequency_cm-1": 15, "speed_km_per_s": 2.4, "lifetime_ps": 20, "percent_of_heat": 2.3}, {"branch": 3, "at": "q = (0, 1/5, 0)", "equivalent_wavevectors": 2, "frequency_cm-1": 13, "speed_km_per_s": 2.5, "lifetime_ps": 21, "percent_of_heat": 2.1}, {"branch": 3, "at": "q = (0, 1/5, 1/11)", "equivalent_wavevectors": 4, "frequency_cm-1": 17, "speed_km_per_s": 2.2, "lifetime_ps": 13, "percent_of_heat": 2.0}, {"branch": 2, "at": "q = (0, 1/5, 0)", "equivalent_wavevectors": 2, "frequency_cm-1": 8, "speed_km_per_s": 1.6, "lifetime_ps": 43, "percent_of_heat": 1.9}, {"branch": 1, "at": "q = (0, 1/5, 1/11)", "equivalent_wavevectors": 4, "frequency_cm-1": 11, "speed_km_per_s": 1.5, "lifetime_ps": 25, "percent_of_heat": 1.8}, {"branch": 3, "at": "q = (1/7, 0, 1/11)", "equivalent_wavevectors": 4, "frequency_cm-1": 20, "speed_km_per_s": 1.9, "lifetime_ps": 12, "percent_of_heat": 1.7}, {"branch": 3, "at": "q = (1/7, 0, 0)", "equivalent_wavevectors": 2, "frequency_cm-1": 16, "speed_km_per_s": 2.1, "lifetime_ps": 14, "percent_of_heat": 1.6}, {"branch": 2, "at": "q = (1/7, 1/5, 1/11)", "equivalent_wavevectors": 8, "frequency_cm-1": 15, "speed_km_per_s": 1.4, "lifetime_ps": 12, "percent_of_heat": 1.6}], "heat_capacity_weighted_anharmonic_linewidth_percent_of_frequency": 5.9, "cubic_forces_at_classical_thermal_displacements_percent_of_harmonic": 28, "four_phonon_percent_of_heat_carrying_phonons_scattering": 18, "tunnelling_percent_of_conductivity": 28}, "ground_state": {"method": "r²SCAN+rVV10", "program": "dft", "energy_above_hull_meV_per_atom": 12, "magnetic_order": "none"}, "notes_on_the_results": {"notes": ["The conductivity would be 19% higher without four-phonon scattering, and 1% lower in the relaxation-time approximation.", "Our own correction for the longest sound waves, which phono3py's mesh samples poorly, gives 8% of the conductivity.", "The grains' walls are taken to scatter every phonon. The conductivity in grains includes 0.13 W/(m K) of tunnelling, which was calculated again with the walls' scattering added to the modes' widths. The values by axis within one grain include tunnelling.", "Tunnelling isn't calculated again for the mean values without four-phonon scattering and with one isotope of each element, but is held at 0.13 W/(m K).", "By the fitted force constants, the lowest optical mode at Γ is 26 cm⁻¹, moving the atoms mostly along c, with 67% of its kinetic energy on Au (60% on Au2) and 32% on Rb (15% on Rb1 and 12% on Rb2); and the lowest mode of the waves that double the cell, at q = (0, 1/2, 0), is 15 cm⁻¹, moving the atoms mostly along c, with 58% of its kinetic energy on Au (43% on Au2 and 15% on Au1) and 39% on Rb (17% on Rb2 and 14% on Rb3). Under 40 cm⁻¹ the fit can be off by tens of cm⁻¹, and can hide a weak instability. A mode can be low because its atoms are heavy, so these shares needn't show which atom is held most loosely.", "At 300 K its phonons are strongly damped. Heat then also shifts their frequencies, which is left out, and can change the value by a third or more.", "A separate calculation of its harmonic spectrum, by frozen waves, found no imaginary mode at its own wavevectors."]}, "run_times": {"this_property": ["Drawing of randomly displaced supercells: 2 s on 4 vCPUs (AMD EPYC).", "r²SCAN+rVV10 single point, 74 runs: from 11 s (60 atoms, 3 k-points) to 73 s (100 atoms, 8 k-points) on 16 vCPUs, summing to 36 min.", "r²SCAN DFPT permittivity and Born charges with their ground state (20 atoms, 48 k-points, further k-points of its own for the field's response): 56 s on 16 vCPUs (AMD EPYC).", "phono3py and FourPhonon, phonon Boltzmann transport with three-phonon scattering and randomly sampled four-phonon processes, after a fit of force constants to given forces (20 atoms, 385 three-phonon q-points): 5.1 min on 16 vCPUs (AMD EPYC).", "Together these used 11 vCPU-hours."]}}